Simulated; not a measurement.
{"formula": "Hf3O3N2", "space_group": "Cm", "property": "phonon spectrum", "method": {"name": "harmonic phonons by finite displacements in r²SCAN", "program": "The DFT code for the forces and phonopy 4.13 for the interpolation, with our own scripts for the force constants and sums", "known_error": "In our tests of r²SCAN on insulators without moments, the highest optical frequency at Γ, without any longitudinal shift, was typically 1.3% from the measured one (91 crystals) and the entropy at 298 K 1.2% (62), with nine in ten within about 6 and 4%, but one soft polar mode was 30% too low."}, "notes": ["The force constants are from frozen waves at 6 distinct wavevectors, on a superlattice that is at least 8 Å across.", "The LO–TO splitting is from Born charges and ε∞ found by perturbation theory with r²SCAN.", "The optical frequencies at Γ are without the shift of the longitudinal modes.", "The sums over the modes are given whether or not the crystal survives to each temperature, and leave out anharmonicity and thermal expansion.", "An instability between the calculated wavevectors could be missed, as could a weak one to a uniform strain.", "The Debye temperature is that of a Debye spectrum with the same mean frequency, and can lie far from the usual one, which rests on the sound waves.", "The dispersion's lines are in the reciprocal axes of the conventional cell, and run from Γ up to the wave that doubles the primitive cell. A point with * is interpolated, which is least sure for the lowest branches, and can make a real mode imaginary. At ζ = 0 the longitudinal modes have their shift for that direction. On a superlattice under 10 Å across, a low mode with * can be off by half or more, as one was in our test of HfVGe. Here the interpolation may well make the lowest modes too soft.", "Wavevectors q are in the reciprocal axes of the conventional cell.", "The values leave out spin–orbit coupling.", "The remaining notes are on the crystal's structure and ground state.", "The gap in r²SCAN is typically 20 to 30% too narrow, by our tests."], "caution": "Some of these results are doubtful; see the notes after them.", "values": {"has_imaginary_modes": false, "highest_frequency_cm-1": 818, "optical_frequencies_at_gamma_cm-1": [90, 93, 95, 101, 126, 133, 137, 145, 148, 156, 162, 175, 178, 201, 209, 209, 236, 246, 255, 291, 315, 337, 362, 384, 411, 423, 449, 478, 489, 504, 506, 511, 531, 542, 553, 582, 594, 622, 634, 641, 679, 679, 713, 734, 752], "highest_longitudinal_frequency_at_gamma_cm-1": 800, "frequencies_at_zone_boundary_cm-1": {"q = (1, 0, 0)": [44, 70, 96, 99, 100, 104, 117, 121, 123, 127, 136, 143, 161, 162, 171, 190, 197, 197, 213, 223, 237, 258, 299, 320, 343, 370, 397, 416, 448, 458, 464, 484, 500, 504, 534, 542, 542, 573, 579, 622, 636, 641, 646, 679, 681, 709, 749, 797], "q = (0, 0, 1/2)": [49, 50, 52, 55, 90, 94, 116, 120, 128, 138, 141, 145, 150, 155, 170, 191, 197, 206, 230, 234, 245, 250, 317, 331, 358, 375, 414, 436, 455, 461, 476, 483, 507, 510, 524, 539, 578, 584, 589, 589, 630, 640, 655, 676, 707, 727, 736, 751], "q = (1, 0, 1/2)": [67, 68, 84, 89, 103, 112, 112, 117, 132, 132, 135, 138, 164, 170, 171, 184, 185, 193, 216, 226, 247, 252, 311, 331, 350, 366, 387, 421, 442, 461, 467, 476, 481, 518, 530, 540, 563, 578, 585, 589, 636, 644, 655, 676, 685, 707, 752, 791], "q = (1/2, 1/2, 0)": [80, 96, 108, 112, 112, 126, 128, 133, 150, 159, 171, 184, 190, 199, 210, 216, 223, 236, 240, 249, 258, 272, 303, 318, 351, 355, 371, 388, 414, 435, 448, 456, 472, 480, 513, 519, 525, 543, 583, 623, 644, 656, 747, 762, 766, 789, 802, 816], "q = (1/2, 1/2, 1/2)": [90, 94, 101, 103, 118, 120, 132, 141, 159, 166, 174, 177, 186, 189, 197, 205, 239, 240, 244, 248, 257, 264, 308, 329, 353, 357, 380, 394, 406, 430, 439, 455, 469, 490, 512, 518, 526, 540, 583, 623, 643, 656, 749, 760, 767, 790, 802, 817]}, "dispersion_cm-1": {"(ζ, 0, 0)": {"ζ = 0": [0, 0, 0, 90, 93, 95, 101, 126, 133, 137, 145, 149, 156, 162, 175, 178, 201, 209, 209, 236, 246, 255, 292, 316, 340, 379, 393, 411, 447, 449, 480, 490, 504, 508, 530, 542, 550, 582, 589, 622, 631, 641, 662, 679, 681, 719, 744, 800], "ζ = 1/2*": [29, 46, 92, 93, 97, 101, 106, 123, 129, 130, 131, 141, 162, 163, 174, 185, 195, 199, 227, 228, 237, 256, 295, 320, 341, 373, 395, 415, 448, 453, 467, 488, 504, 508, 530, 542, 553, 562, 587, 622, 633, 641, 652, 679, 685, 713, 750, 799], "ζ = 1": [44, 70, 96, 99, 100, 104, 117, 121, 123, 127, 136, 143, 161, 162, 171, 190, 197, 197, 213, 223, 237, 258, 299, 320, 343, 370, 397, 416, 448, 458, 464, 484, 500, 504, 534, 542, 542, 573, 579, 622, 636, 641, 646, 679, 681, 709, 749, 797]}, "(0, ζ, 0)": {"ζ = 0": [0, 0, 0, 90, 93, 95, 101, 126, 133, 137, 146, 148, 156, 162, 175, 178, 202, 209, 209, 237, 246, 262, 291, 315, 337, 362, 384, 411, 423, 478, 489, 502, 506, 511, 531, 539, 553, 582, 594, 611, 634, 639, 679, 679, 713, 734, 752, 771], "ζ = 1/2*": [87, 96, 104, 112, 116, 123, 127, 130, 143, 159, 170, 180, 190, 199, 215, 216, 224, 235, 240, 251, 272, 275, 301, 313, 345, 356, 374, 388, 417, 435, 451, 454, 472, 477, 509, 520, 527, 543, 582, 622, 645, 656, 744, 760, 767, 791, 803, 817], "ζ = 1": [44, 70, 96, 99, 100, 104, 117, 121, 123, 127, 136, 143, 161, 162, 171, 190, 197, 197, 213, 223, 237, 258, 299, 320, 343, 370, 397, 416, 448, 458, 464, 484, 500, 504, 534, 542, 542, 573, 579, 622, 636, 641, 646, 679, 681, 709, 749, 797]}, "(0, 0, ζ)": {"ζ = 0": [0, 0, 0, 90, 93, 95, 101, 127, 133, 137, 145, 149, 156, 162, 175, 178, 201, 209, 210, 236, 246, 255, 313, 332, 361, 383, 407, 423, 449, 472, 480, 504, 505, 511, 527, 532, 542, 582, 593, 622, 630, 640, 641, 679, 708, 726, 735, 752], "ζ = 1/4*": [25, 28, 47, 74, 75, 106, 118, 127, 128, 132, 139, 145, 153, 166, 168, 188, 196, 209, 218, 240, 242, 253, 315, 331, 360, 378, 412, 427, 453, 464, 482, 490, 506, 511, 525, 536, 557, 583, 591, 608, 630, 640, 649, 677, 708, 726, 736, 751], "ζ = 1/2": [49, 50, 52, 55, 90, 94, 116, 120, 128, 138, 141, 145, 150, 155, 170, 191, 197, 206, 230, 234, 245, 250, 317, 331, 358, 375, 414, 436, 455, 461, 476, 483, 507, 510, 524, 539, 578, 584, 589, 589, 630, 640, 655, 676, 707, 727, 736, 751]}}, "density_of_states": {"bin_width_cm-1": 50, "percent_of_modes": [1, 7, 13, 12, 10, 4, 6, 6, 5, 7, 7, 5, 5, 3, 4, 5, 1]}, "mean_frequency_cm-1": 367, "mean_frequency_by_element_cm-1": {"Hf": 165, "O": 438, "N": 563}, "debye_temperature_of_the_mean_frequency_K": 704, "widest_gap_cm-1": 16, "branch_groups": [{"branches": 22, "range_cm-1": [0, 275], "kinetic_energy_percent": {"Hf": 79, "O": 20}}, {"branches": 26, "range_cm-1": [291, 818], "kinetic_energy_percent": {"O": 52, "N": 45}}], "zero_point_energy_meV_per_atom": 68.2, "vibrational_free_energy_meV_per_atom": {"50 K": 68, "100 K": 66, "200 K": 57, "298 K": 40, "600 K": -47, "1000 K": -218}, "vibrational_entropy_J_per_K_mol_atoms": {"50 K": 1.4, "100 K": 5.2, "200 K": 13.1, "298 K": 19.9, "600 K": 34.7, "1000 K": 46.8}, "isochoric_heat_capacity_J_per_K_mol_atoms": {"50 K": 3.2, "100 K": 8.2, "200 K": 14.9, "298 K": 18.8, "600 K": 23.0, "1000 K": 24.2}, "isochoric_specific_heat_at_298_K_J_per_g_K": 0.245, "mean_on_site_force_constant_N_per_m": {"Hf": 366, "O": 214, "N": 280}, "rms_displacement_along_one_axis_at_298_K_Å": null, "rms_displacement_along_one_axis_at_0_K_Å": null, "rms_displacement_by_axis_at_298_K_Å": null}, "structure": {"cell": {"a": 10.465, "b": 4.037, "c": 10.541, "beta": 90.37}, "sites": [["Hf", "2a", 0, 0, 0], ["Hf", "2a", 0.0023, 0, 0.378], ["Hf", "2a", 0.0527, 0, 0.6809], ["Hf", "2a", 0.6686, 0, 0.1891], ["Hf", "2a", 0.7135, 0, 0.5004], ["Hf", "2a", 0.7164, 0, 0.8716], ["O", "2a", 0.1076, 0, 0.1846], ["O", "2a", 0.1689, 0, 0.866], ["O", "2a", 0.8147, 0, 0.3211], ["O", "2a", 0.8191, 0, 0.0563], ["O", "2a", 0.9043, 0, 0.5531], ["O", "2a", 0.9083, 0, 0.8248], ["N", "2a", 0.1591, 0, 0.5114], ["N", "2a", 0.5565, 0, 0.3553], ["N", "2a", 0.5621, 0, 0.0102], ["N", "2a", 0.6225, 0, 0.6931]], "relaxed_in": "r²SCAN", "starting_structure": "a calculated one from the Alexandria database"}, "ground_state": {"method": "r²SCAN", "program": "dft", "energy_above_hull_meV_per_atom": 20, "magnetic_order": "none"}, "notes_on_the_results": {"notes": ["No mode is imaginary at the wavevectors that were calculated. Between them the interpolation dips to 19i cm⁻¹ in a few modes, which is probably its own error.", "The zone's boundary is listed only where a wave doubles the cell. The softest mode there has 92% of its kinetic energy on Hf, and moves the atoms mostly along b.", "The displacements are unsettled and may be far off, and the sums at 50 to 200 K are less sure than the rest, since they rest on the longest waves, which the interpolation makes too soft.", "The remaining notes are on the crystal's structure and ground state.", "The crystal lies 20 meV per atom above another structure of this formula, one from our own calculations in space group Cmc2_1."]}, "run_times": {"this_property": ["r²SCAN single point, 65 runs (16 atoms, 64 k-points): 26 to 41 s each on 4 vCPUs (AMD EPYC), summing to 35 min.", "r²SCAN single point, 192 runs (32 atoms, 32 k-points): 16 to 36 s each on 16 vCPUs (AMD EPYC), summing to 91 min.", "r²SCAN DFPT permittivity and Born charges with their ground state (16 atoms, 48 k-points, further k-points of its own for the field's response): 32 s on 16 vCPUs (AMD EPYC).", "phonopy, phonon spectrum and thermal properties from given force constants (16 atoms): 7 s on 4 vCPUs (AMD EPYC).", "phonopy, phonon density of states from given force constants (16 atoms): 4 s on 4 vCPUs (AMD EPYC).", "phonopy, phonon dispersion from given force constants (16 atoms): 2 s on 4 vCPUs (AMD EPYC).", "Together these used 27 vCPU-hours."]}}